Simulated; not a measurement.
{"formula": "Hf2Pt9Al", "space_group": "P4/mmm", "property": "Bader charges", "method": {"name": "r²SCAN, with Bader's analysis of the density", "program": "our DFT code", "known_error": "In our tests on over 100 crystals, our DFT code's and VASP's mean charges of an element differed by 0.01 e in the median, and by about 0.3 e at most, in perchlorates, where our DFT code's match a calculation with all the electrons."}, "notes": ["Sites are numbered by element in the order of the structure's list, and are given only where an element's atoms differ by 0.05 e or more.", "A Bader charge is not an oxidation state: in a salt it's usually smaller, and in an alloy it also counts how the atoms share the space.", "Our own script averages the atoms' charges, and gives any maximum of the density on a bond between two like atoms of a non-metal or metalloid to those atoms.", "Electrons between the atoms, as in an electride, count as an atom's unless the density has a maximum there.", "The values leave out spin–orbit coupling."], "structure": {"cell": {"a": 3.976, "c": 11.87}, "sites": [["Hf", "2g", 0, 0, 0.3285], ["Pt", "1c", 0.5, 0.5, 0], ["Pt", "2e", 0, 0.5, 0.5], ["Pt", "2h", 0.5, 0.5, 0.3309], ["Pt", "4i", 0, 0.5, 0.1619], ["Al", "1a", 0, 0, 0]], "relaxed_in": "r²SCAN", "starting_structure": "a calculated one from the Alexandria database"}, "values": {"mean_charges_e": {"Hf": 2.0, "Pt": -0.68, "Al": 2.09}, "charges_of_unlike_sites_e": {"Pt1": -0.68, "Pt2": -0.64, "Pt3": -0.66, "Pt4": -0.7}, "mean_basin_volumes_Å3": {"Hf": 11.2, "Pt": 17.7, "Al": 5.7}}, "ground_state": {"method": "r²SCAN", "program": "our DFT code", "energy_above_hull_meV_per_atom": 0, "magnetic_order": "none"}, "run_times": {"this_property": ["Our DFT code, r²SCAN single point with Bader charges (12 atoms, 486 k-points): 32 s on 4 vCPUs (Intel Xeon)."]}}